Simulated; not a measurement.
{"formula": "Hf5Co6Zn", "space_group": "Immm", "property": "Bader charges", "method": {"name": "r²SCAN, with Bader's analysis of the density", "program": "our DFT code", "known_error": "In our tests on over 100 crystals, our DFT code's and VASP's mean charges of an element differed by 0.01 e in the median, and by about 0.3 e at most, in perchlorates, where our DFT code's match a calculation with all the electrons."}, "notes": ["Sites are numbered by element in the order of the structure's list, and are given only where an element's atoms differ by 0.05 e or more.", "A Bader charge is not an oxidation state: in a salt it's usually smaller, and in an alloy it also counts how the atoms share the space.", "Our own script averages the atoms' charges, and gives any maximum of the density on a bond between two like atoms of a non-metal or metalloid to those atoms.", "Electrons between the atoms, as in an electride, count as an atom's unless the density has a maximum there.", "The values leave out spin–orbit coupling.", "The remaining notes are on the crystal's structure and ground state.", "r²SCAN puts the magnetic metals Cr, Fe and Co too low in energy beside many of their compounds, so one that has been made can seem unstable, most of all where that element is among its competing phases.", "r²SCAN can give a metal moments that are too large, or that the real one lacks, and can choose the wrong order."], "structure": {"cell": {"a": 4.393, "b": 6.254, "c": 13.207}, "sites": [["Hf", "2a", 0, 0, 0], ["Hf", "4i", 0, 0, 0.3439], ["Hf", "4j", 0.5, 0, 0.1696], ["Co", "4h", 0, 0.2618, 0.5], ["Co", "8l", 0, 0.2454, 0.1692], ["Zn", "2d", 0.5, 0, 0.5]], "relaxed_in": "r²SCAN", "starting_structure": "a calculated one from the Alexandria database"}, "values": {"mean_charges_e": {"Hf": 1.42, "Co": -1.17, "Zn": -0.05}, "charges_of_unlike_sites_e": {"Co1": -1.13, "Co2": -1.2}, "mean_basin_volumes_Å3": {"Hf": 13.5, "Co": 16.6, "Zn": 14.2}}, "ground_state": {"method": "r²SCAN", "program": "our DFT code", "energy_above_hull_meV_per_atom": 10, "magnetic_order": "ferromagnetic"}, "run_times": {"this_property": ["Our DFT code, r²SCAN single point with Bader charges (12 atoms, 480 k-points, spin-polarised): 2.2 min on 16 vCPUs (Intel Xeon)."]}}